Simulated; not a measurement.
{"formula": "HgCd3Te4", "space_group": "P-43m", "property": "phonon-limited carrier mobility", "of": {"carriers": "electrons"}, "method": {"name": "An attempt at the iterated Boltzmann equation with all phonons and electron–phonon matrix elements in PBEsol at the structure given, dipoles and quadrupoles included, on bands that our own script fitted to HSE06's, with spin–orbit coupling in the bands but not in the permittivities", "program": "ABINIT 10.8.3, and our DFT code for HSE06's bands"}, "notes": ["The mobility is the ordered model's. Order can split the bands' edges, and scattering by disorder is left out, so the disordered alloy's may be several times lower.", "The remaining notes are on the crystal's structure and ground state.", "The ground state's two gaps alone don't show whether spin–orbit coupling has inverted the bands.", "Without spin–orbit coupling, a narrow gap in r²SCAN+rVV10 of a compound of Sb, Te, Hg or Tl can be too wide as well as too narrow.", "With spin–orbit coupling a gap in r²SCAN+rVV10 is usually too narrow, unless the bands are inverted, so it needn't be nearer the real one than the gap without."], "caution": "Some of these results are doubtful; see the notes after them.", "values": {"drift_mobility_300K_cm2_per_V_s": null}, "structure": {"cell": {"a": 6.519}, "sites": [["Hg", "1a", 0, 0, 0], ["Cd", "3c", 0, 0.5, 0.5], ["Te", "4e", 0.2506, 0.2506, 0.2506]], "relaxed_in": "r²SCAN+rVV10", "starting_structure": "an ordered model of a disordered alloy, made by putting other elements into a structure from the Materials Project or the Crystallography Open Database and relaxing it with the learned potential PET-OMat"}, "ground_state": {"method": "r²SCAN+rVV10", "program": "our DFT code", "energy_above_hull_meV_per_atom": 4, "magnetic_order": "none"}, "notes_on_the_results": {"notes": ["No value is given, since with spin–orbit coupling, PBEsol leaves only 0.00 eV between the valence and conduction states at the band edge, and may even have them in the wrong order.", "The run's numbers follow all the same, and may be far off. Its mobility at 300 K came out at 4,500 cm²/(V s).", "The electrons lie in one valley at Γ. The band's next minimum is 0.54 eV further from the gap, in one valley at R.", "Averaged over the electrons at 300 K, their conductivity mass is 0.081 mₑ and their density-of-states mass 0.073 mₑ. The mobility and that conductivity mass imply that they lose their momentum every 210 fs.", "With PBEsol's gap widened by 0.82 eV, and without spin–orbit coupling, the electronic permittivity is 8.1 and the static one 12.1. The difference between their inverses, 0.041, and the polar phonons' energy set how strongly those of long wavelength scatter. The highest phonon has 20 meV. At shorter wavelengths the scattering keeps more of PBEsol's own screening.", "With a third as many wavevectors for the carriers, the mobility is 13% higher, so a finer mesh would probably lower it further."], "on_the_method": {"known_error": "It leaves out defects, dopants, polarons and two-phonon scattering, and our tests, in which ten mobilities came out 0.7 to 3.2 times those measured, had no run that failed a check, as this one did."}}, "run_times": {"this_property": ["ABINIT, PBEsol search for band valleys with its ground state (8 atoms, bands with spin–orbit coupling): 43 min on 32 vCPUs (Intel Xeon).", "ABINIT, PBEsol DFPT electron–phonon coupling with its ground state and iterative Boltzmann mobilities (8 atoms, 3×3×3 q-mesh, k-meshes up to 100×100×100 near the band edge, bands with spin–orbit coupling): 4.0 h on 60 vCPUs (Intel Xeon)."]}}